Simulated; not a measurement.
{"title": "The resistivity that Al3Ta's own point defects add", "method": "Plane-wave PAW DFT, at 570 eV with a Fermi–Dirac smearing of 0.1 eV. In a small cell of 64 sites, r²SCAN relaxed each defect from one or more shaken starts with no symmetry, and the lowest end was searched for lower electronic and magnetic states in each functional but LAK, which is run without spin, and only where r²SCAN finds no moment. A moment that gains under 0.01 eV is dropped. That form, and up to two within 0.2 eV of it, were then relaxed with their symmetry held in a large cell of 256 sites at the crystal's own lattice, which chose between them. The resistivity is that of a lone defect in the infinite metal, to all orders in the large cell's self-consistent potential (on 4×4×4 k-points), and is averaged over its equivalent sites and orientations. One at.% is one defect for each 100 of the crystal's atoms. PBEsol, RPBE and LAK take the same structure, scaled to their own volume of the crystal. It's the cold, dilute limit, with no phonons, clusters or Kondo effect, and with no spin–orbit coupling unless that is named.", "our tests": "In our r²SCAN tests on about ten symmetric defects in six good metals, a denser mesh or a smearing of 0.04 eV changed the resistivity by at most 2%, and a cell of half the size by at most 4% (or 5% for one very weak scatterer). On 28 impurities' places, about twice as many fresh starts of the same kinds found nothing lower by more than about 0.01 eV, but other kinds of start often did. The functionals' spread is no bound on the error.", "lab check": "This method passed its lab check on elemental metals. The main method differed from the measured residual resistivities of 67 solutes and vacancies, in 12 elemental metals, by 30% on average, where our limit for passing is 35%. The 6 vacancies were off by a factor of 1.6 on average (5 too high), and the 12 solutes in cobalt by a factor of 1.6 on average (11 too low). The worst was a magnetic solute, too low by a factor of 4.9 in r²SCAN, but within a quarter in three other functionals. The main method differed from 6 less certain values, among them Ru's only two, by a factor of 2.3 on average. We found no measurement for Rh, Ir or a compound.", "host": {"formula": "Al3Ta", "structure": "D022", "space group": "I4/mmm (139)", "a, b and c in r²SCAN, Å": [3.835, 3.835, 8.505]}, "defects": [{"defect": "Ta begun between the sites, with a host atom displaced", "the added resistivity in the dilute limit, in µΩ·cm per at.%, as a mean over directions": {"r²SCAN": 183.0, "PBEsol": 171.0, "RPBE": 161.0, "LAK": 155.0}, "the methods' range, as % of their mean": 17, "that resistivity along each axis, in r²SCAN": {"a": 204.0, "c": 143.0}, "that resistivity from the small cell, in r²SCAN": {"relaxed": 224.0, "relaxed, with spin–orbit coupling": 399.0}, "the relaxed defect, in r²SCAN": {"nearest atoms' distances from it, Å (and those of their sites in the perfect crystal)": ["2 Ta at 2.78 (2.70)", "2 Ta at 2.79 (2.73)", "1 Al at 2.83 (0.02)", "1 Al at 2.83 (2.88)", "2 Al at 2.86 (2.85)", "4 Al at 2.88 (2.86)"], "largest move of a host atom, Å": 2.81, "swelling of the crystal at a fixed number of sites, Å³, from the stress": 25.2}, "search": {"starts": 4, "of which ended in this form": 2, "next lowest ends, in r²SCAN": [{"eV higher, in the small cell": 2.0, "nearest atoms": {"Al": 5, "Ta": 5}, "shortest distance, Å": 2.41}]}, "doubts": ["Some of these results are doubtful; see the notes after them."], "notes_on_the_results": {"doubts": ["Defects add very much in this crystal, as they do in semimetals. The value is only the slope at vanishing concentration, with the pure, cold crystal's Fermi level. A whole at.% would shift and blur the bands, and may add far less, as it may at room temperature.", "The small cell's value is 22% higher, so the large one's may not have converged.", "A host atom has moved 2.81 Å from its site, so the name says only how the defect began, and the method is less reliable for it.", "Its r²SCAN energy of formation is about 0.4 eV lower than in the small cell, and so may not have converged.", "Spin–orbit coupling, which these values lack, raises the small cell's by 78%.", "In r²SCAN and PBEsol the program warns that the defect's disturbance fills the supercell."]}}, {"defect": "Al begun between the sites, with a host atom displaced", "the added resistivity in the dilute limit, in µΩ·cm per at.%, as a mean over directions": {"r²SCAN": 44.5, "PBEsol": 33.5, "RPBE": 26.9, "LAK": 31.1}, "the methods' range, as % of their mean": 52, "that resistivity along each axis, in r²SCAN": {"a": 35.3, "c": 62.9}, "that resistivity from the small cell, in r²SCAN": {"relaxed": 84.5, "relaxed, with spin–orbit coupling": 97.2}, "the relaxed defect, in r²SCAN": {"nearest atoms' distances from it, Å (and those of their sites in the perfect crystal)": ["1 Al at 2.30 (1.15)", "4 Al at 2.40 (2.15)", "4 Ta at 2.87 (2.95)"], "largest move of a host atom, Å": 1.15, "swelling of the crystal at a fixed number of sites, Å³, from the stress": 19.0}, "search": {"starts": 4, "of which ended in this form": 2, "next lowest ends, in r²SCAN": [{"eV higher, in the small cell": 3.11, "nearest atoms": {"Al": 4, "Ta": 2}, "shortest distance, Å": 2.23}]}, "doubts": ["Some of these results are doubtful; see the notes after them."], "notes_on_the_results": {"doubts": ["Defects add very much in this crystal, as they do in semimetals. The value is only the slope at vanishing concentration, with the pure, cold crystal's Fermi level. A whole at.% would shift and blur the bands, and may add far less, as it may at room temperature.", "The small cell's value is 90% higher, so the large one's may not have converged.", "A host atom has moved 1.15 Å from its site, so the name says only how the defect began, and the method is less reliable for it.", "Its r²SCAN energy of formation is about 0.6 eV lower than in the small cell, and so may not have converged.", "Spin–orbit coupling, which these values lack, raises the small cell's by 15%.", "In r²SCAN, PBEsol, RPBE and LAK the program warns that the defect's disturbance fills the supercell."]}}, {"defect": "a vacancy on the Ta site", "the added resistivity in the dilute limit, in µΩ·cm per at.%, as a mean over directions": {"r²SCAN": 82.9, "PBEsol": 73.4, "RPBE": 79.2, "LAK": 85.9}, "the methods' range, as % of their mean": 16, "that resistivity along each axis, in r²SCAN": {"a": 91.0, "c": 66.7}, "that resistivity from the small cell, in r²SCAN": {"relaxed": 84.0, "with the host's atoms left on their sites": 87.6, "relaxed, with spin–orbit coupling": 206.0}, "the relaxed defect, in r²SCAN": {"nearest atoms' distances from the empty site, Å (and those of their sites in the perfect crystal)": ["4 Al at 2.59 (2.71)", "8 Al at 2.88 (2.86)"], "largest move of a host atom, Å": 0.12, "swelling of the crystal at a fixed number of sites, Å³, from the stress": -2.2}, "search": {"starts": 1}, "doubts": ["Some of these results are doubtful; see the notes after them."], "notes_on_the_results": {"doubts": ["Defects add very much in this crystal, as they do in semimetals. The value is only the slope at vanishing concentration, with the pure, cold crystal's Fermi level. A whole at.% would shift and blur the bands, and may add far less, as it may at room temperature.", "Spin–orbit coupling, which these values lack, raises the small cell's by 145%."]}}, {"defect": "a vacancy on the Al site 2b", "the added resistivity in the dilute limit, in µΩ·cm per at.%, as a mean over directions": {"r²SCAN": 95.0, "PBEsol": 73.5, "RPBE": 64.7, "LAK": 73.5}, "the methods' range, as % of their mean": 40, "that resistivity along each axis, in r²SCAN": {"a": 86.3, "c": 113.0}, "that resistivity from the small cell, in r²SCAN": {"relaxed": 104.0, "with the host's atoms left on their sites": 119.0, "relaxed, with spin–orbit coupling": 176.0}, "the relaxed defect, in r²SCAN": {"nearest atoms' distances from the empty site, Å (and those of their sites in the perfect crystal)": ["4 Ta at 2.75 (2.71)", "8 Al at 2.79 (2.86)"], "largest move of a host atom, Å": 0.07, "swelling of the crystal at a fixed number of sites, Å³, from the stress": -2.9}, "search": {"starts": 1}, "doubts": ["Some of these results are doubtful; see the notes after them."], "notes_on_the_results": {"doubts": ["Defects add very much in this crystal, as they do in semimetals. The value is only the slope at vanishing concentration, with the pure, cold crystal's Fermi level. A whole at.% would shift and blur the bands, and may add far less, as it may at room temperature.", "Spin–orbit coupling, which these values lack, raises the small cell's by 69%."]}}, {"defect": "a vacancy on the Al site 4d", "the added resistivity in the dilute limit, in µΩ·cm per at.%, as a mean over directions": {"r²SCAN": 67.8, "PBEsol": 51.7, "RPBE": 43.4, "LAK": 49.1}, "the methods' range, as % of their mean": 46, "that resistivity along each axis, in r²SCAN": {"a": 34.0, "c": 135.0}, "that resistivity from the small cell, in r²SCAN": {"relaxed": 83.2, "with the host's atoms left on their sites": 81.2, "relaxed, with spin–orbit coupling": 126.0}, "the relaxed defect, in r²SCAN": {"nearest atoms' distances from the empty site, Å (and those of their sites in the perfect crystal)": ["4 Al at 2.56 (2.71)", "4 Al at 2.76 (2.86)", "4 Ta at 2.93 (2.86)"], "largest move of a host atom, Å": 0.15, "swelling of the crystal at a fixed number of sites, Å³, from the stress": -2.3}, "search": {"starts": 1}, "doubts": ["Some of these results are doubtful; see the notes after them."], "notes_on_the_results": {"doubts": ["Defects add very much in this crystal, as they do in semimetals. The value is only the slope at vanishing concentration, with the pure, cold crystal's Fermi level. A whole at.% would shift and blur the bands, and may add far less, as it may at room temperature.", "The small cell's value is 23% higher, so the large one's may not have converged.", "Spin–orbit coupling, which these values lack, raises the small cell's by 51%."]}}, {"defect": "Ta on the Al site 2b", "the added resistivity in the dilute limit, in µΩ·cm per at.%, as a mean over directions": {"r²SCAN": 80.4, "PBEsol": 85.0, "RPBE": 85.0, "LAK": 72.4}, "the methods' range, as % of their mean": 16, "that resistivity along each axis, in r²SCAN": {"a": 93.3, "c": 54.5}, "that resistivity from the small cell, in r²SCAN": {"relaxed": 92.7, "with the host's atoms left on their sites": 137.0, "relaxed, with spin–orbit coupling": 229.0}, "the relaxed defect, in r²SCAN": {"nearest atoms' distances from it, Å (and those of their sites in the perfect crystal)": ["4 Ta at 2.79 (2.71)", "8 Al at 2.87 (2.86)"], "largest move of a host atom, Å": 0.07, "swelling of the crystal at a fixed number of sites, Å³, from the stress": 5.9, "Bader charge, e": -0.1, "host atoms' median Bader charges, e": {"Ta": -1.3}}, "search": {"starts": 1}, "doubts": ["Some of these results are doubtful; see the notes after them."], "notes_on_the_results": {"doubts": ["Defects add very much in this crystal, as they do in semimetals. The value is only the slope at vanishing concentration, with the pure, cold crystal's Fermi level. A whole at.% would shift and blur the bands, and may add far less, as it may at room temperature.", "The small cell's value is 15% higher, so the large one's may not have converged.", "Spin–orbit coupling, which these values lack, raises the small cell's by 147%."]}}, {"defect": "Ta on the Al site 4d", "the added resistivity in the dilute limit, in µΩ·cm per at.%, as a mean over directions": {"r²SCAN": 74.8, "PBEsol": 67.2, "RPBE": 73.1, "LAK": 78.9}, "the methods' range, as % of their mean": 16, "that resistivity along each axis, in r²SCAN": {"a": 63.9, "c": 96.7}, "that resistivity from the small cell, in r²SCAN": {"relaxed": 91.9, "with the host's atoms left on their sites": 99.4, "relaxed, with spin–orbit coupling": 150.0}, "the relaxed defect, in r²SCAN": {"nearest atoms' distances from it, Å (and those of their sites in the perfect crystal)": ["4 Al at 2.77 (2.71)", "4 Ta at 2.84 (2.86)", "4 Al at 2.85 (2.86)"], "largest move of a host atom, Å": 0.05, "swelling of the crystal at a fixed number of sites, Å³, from the stress": 7.3}, "search": {"starts": 1}, "doubts": ["Some of these results are doubtful; see the notes after them."], "notes_on_the_results": {"doubts": ["Defects add very much in this crystal, as they do in semimetals. The value is only the slope at vanishing concentration, with the pure, cold crystal's Fermi level. A whole at.% would shift and blur the bands, and may add far less, as it may at room temperature.", "The small cell's value is 23% higher, so the large one's may not have converged.", "Spin–orbit coupling, which these values lack, raises the small cell's by 63%."]}}, {"defect": "Al on the Ta site", "the added resistivity in the dilute limit, in µΩ·cm per at.%, as a mean over directions": {"r²SCAN": 178.0, "PBEsol": 161.0, "RPBE": 153.0, "LAK": 147.0}, "the methods' range, as % of their mean": 19, "that resistivity along each axis, in r²SCAN": {"a": 197.0, "c": 139.0}, "that resistivity from the small cell, in r²SCAN": {"relaxed": 251.0, "with the host's atoms left on their sites": 258.0, "relaxed, with spin–orbit coupling": 485.0}, "the relaxed defect, in r²SCAN": {"nearest atoms' distances from it, Å (and those of their sites in the perfect crystal)": ["4 Al at 2.74 (2.71)", "8 Al at 2.89 (2.86)"], "largest move of a host atom, Å": 0.04, "swelling of the crystal at a fixed number of sites, Å³, from the stress": 3.6, "Bader charge, e": 0.07, "host atoms' median Bader charges, e": {"Ta": -1.31}}, "search": {"starts": 1}, "doubts": ["Some of these results are doubtful; see the notes after them."], "notes_on_the_results": {"doubts": ["Defects add very much in this crystal, as they do in semimetals. The value is only the slope at vanishing concentration, with the pure, cold crystal's Fermi level. A whole at.% would shift and blur the bands, and may add far less, as it may at room temperature.", "The small cell's value is 41% higher, so the large one's may not have converged.", "Spin–orbit coupling, which these values lack, raises the small cell's by 93%.", "In r²SCAN the program warns that the defect's disturbance fills the supercell."]}}], "off its composition": {"about": "The host's chemical potentials are those of dilute vacancies and antisites (and of any self-interstitials that were calculated) at a low temperature. An excess is held by the commonest of them, as long as that has under 2% of its sites at 400 °C. Near that limit, or near a switch, several defects share it. In our tests the given value was then up to 45% off at that limit, and up to severalfold or more at a switch. No second phase is allowed for, so a real compound may not get that far off its composition.", "energies of formation at the exact composition, eV": {"Ta begun between the sites, with a host atom displaced": {"r²SCAN": 5.48, "PBEsol": 5.33, "RPBE": 5.04}, "Al begun between the sites, with a host atom displaced": {"r²SCAN": 4.04, "PBEsol": 4.06, "RPBE": 3.91}, "a vacancy on the Ta site": {"r²SCAN": 1.41, "PBEsol": 1.29, "RPBE": 1.15}, "a vacancy on the Al site 2b": {"r²SCAN": 1.59, "PBEsol": 1.49, "RPBE": 1.24}, "a vacancy on the Al site 4d": {"r²SCAN": 2.12, "PBEsol": 1.96, "RPBE": 1.73}, "Ta on the Al site 2b": {"r²SCAN": 1.41, "PBEsol": 1.29, "RPBE": 1.15}, "Ta on the Al site 4d": {"r²SCAN": 1.84, "PBEsol": 1.72, "RPBE": 1.52}, "Al on the Ta site": {"r²SCAN": 2.44, "PBEsol": 2.18, "RPBE": 2.12}}, "an excess of Al": {"is held by": {"r²SCAN": "a vacancy on the Ta site", "PBEsol": "a vacancy on the Ta site", "RPBE": "a vacancy on the Ta site"}, "added resistivity in the dilute limit, µΩ·cm for each at.% more Al": {"r²SCAN": 111.0, "PBEsol": 97.9, "RPBE": 106.0}, "doubt": "Defects add very much in this crystal, as they do in semimetals. The value is only the slope at vanishing concentration, with the pure, cold crystal's Fermi level. A whole at.% would shift and blur the bands, and may add far less, as it may at room temperature."}, "an excess of Ta": {"is held by": {"r²SCAN": "Ta on the Al site 2b", "PBEsol": "Ta on the Al site 2b", "RPBE": "Ta on the Al site 2b"}, "added resistivity in the dilute limit, µΩ·cm for each at.% more Ta": {"r²SCAN": 80.4, "PBEsol": 85.0, "RPBE": 85.0}, "doubt": "Defects add very much in this crystal, as they do in semimetals. The value is only the slope at vanishing concentration, with the pure, cold crystal's Fermi level. A whole at.% would shift and blur the bands, and may add far less, as it may at room temperature."}}, "series": ["The resistivity of compounds for wiring that are off their composition (those whose own defects typically add over 60 µΩ·cm per at.%)", "The resistivity of self-interstitials in conductors for wiring (those whose own defects typically add over 60 µΩ·cm per at.%)", "The resistivity of vacancies in conductors for wiring (those whose own defects typically add over 60 µΩ·cm per at.%)", "The resistivity of antisites in conductors for wiring (those whose own defects typically add over 60 µΩ·cm per at.%)"], "structures, in r²SCAN": {"crystal": {"primitive vectors, Å": [[0.0, -3.8354, 0.0], [-3.8354, 0.0, 0.0], [1.9177, -1.9177, -4.2526]], "atoms, Å": ["Ta 0 0 0", "Al -1.9177 -1.9177 0", "Al 0 -1.9177 -2.1263", "Al -1.9177 -3.8354 -2.1263"], "supercell, in primitive vectors": [[-2, 2, 4], [-1, -3, 2], [3, 1, 2]]}, "Ta begun between the sites, with a host atom displaced": {"place in the crystal, Å": [-1.918, -1.896, 0.0], "nearest atoms, from there": ["Ta 0 0 0", "Ta -1.966 1.965 0", "Ta 1.966 1.965 0", "Ta 1.88 -2.064 0", "Ta -1.88 -2.064 0", "Al 0 -1.733 2.232", "Al 0 -1.733 -2.232", "Al 0 1.936 2.11", "Al 0 1.936 -2.11", "Al -1.963 0.018 -2.107", "Al 1.963 0.018 -2.107", "Al -1.963 0.018 2.107", "Al 1.963 0.018 2.107", "Al 3.811 -0.025 0", "Al -3.811 -0.025 0", "Al 0 3.828 0", "Al 0 -3.881 1.152", "Al 0 -3.881 -1.152", "Ta 0 0.007 4.26", "Ta 0 0.007 -4.26", "Al 1.935 3.832 2.129", "Al -1.935 3.832 2.129", "Al -1.935 3.832 -2.129", "Al 1.935 3.832 -2.129"]}, "Al begun between the sites, with a host atom displaced": {"place in the crystal, Å": [-1.918, -1.918, -1.153], "nearest atoms, from there": ["Al 0 0 0", "Al 0 0 2.305", "Al -2.14 0 -1.087", "Al 2.14 0 -1.087", "Al 0 -2.14 -1.087", "Al 0 2.14 -1.087", "Ta -1.859 1.859 1.152", "Ta 1.859 -1.859 1.152", "Ta -1.859 -1.859 1.152", "Ta 1.859 1.859 1.152", "Ta 0 0 -3.062", "Al 0 -2.141 3.391", "Al 0 2.141 3.391", "Al -2.141 0 3.391", "Al 2.141 0 3.391", "Al 3.851 0 1.152", "Al -3.851 0 1.152", "Al 0 -3.851 1.152", "Al 0 3.851 1.152", "Al -1.933 -1.933 -3.151", "Al 1.933 -1.933 -3.151", "Al -1.933 1.933 -3.151", "Al 1.933 1.933 -3.151"]}, "a vacancy on the Ta site": {"place in the crystal, Å": [0.0, 0.0, 0.0], "nearest atoms, from there": ["Al 1.831 -1.831 0", "Al -1.831 -1.831 0", "Al 1.831 1.831 0", "Al -1.831 1.831 0", "Al 0 -1.932 -2.137", "Al -1.932 0 2.137", "Al 0 1.932 2.137", "Al 1.932 0 2.137", "Al 0 -1.932 2.137", "Al 1.932 0 -2.137", "Al 0 1.932 -2.137", "Al -1.932 0 -2.137", "Ta 3.816 0 0", "Ta -3.816 0 0", "Ta 0 -3.816 0", "Ta 0 3.816 0", "Al 0 0 4.176", "Al 0 0 -4.176"]}, "a vacancy on the Al site 2b": {"place in the crystal, Å": [-1.918, -1.918, 0.0], "nearest atoms, from there": ["Ta -1.947 1.947 0", "Ta 1.947 -1.947 0", "Ta -1.947 -1.947 0", "Ta 1.947 1.947 0", "Al 0 -1.887 2.061", "Al -1.887 0 -2.061", "Al 1.887 0 -2.061", "Al 0 -1.887 -2.061", "Al 0 1.887 2.061", "Al -1.887 0 2.061", "Al 1.887 0 2.061", "Al 0 1.887 -2.061", "Al 3.802 0 0", "Al -3.802 0 0", "Al 0 -3.802 0", "Al 0 3.802 0", "Ta 0 0 4.234", "Ta 0 0 -4.234"]}, "a vacancy on the Al site 4d": {"place in the crystal, Å": [0.0, -1.918, -2.126], "nearest atoms, from there": ["Al 1.813 -1.813 0", "Al -1.813 -1.813 0", "Al 1.813 1.813 0", "Al -1.813 1.813 0", "Al 1.849 0 2.056", "Al -1.849 0 2.056", "Al 0 -1.849 -2.056", "Al 0 1.849 -2.056", "Ta -1.962 0 -2.177", "Ta 0 -1.962 2.177", "Ta 0 1.962 2.177", "Ta 1.962 0 -2.177", "Al 3.81 0 -0.003", "Al -3.81 0 -0.003", "Al 0 -3.81 0.003", "Al 0 3.81 0.003", "Al 0 0 4.246", "Al 0 0 -4.246"]}, "Ta on the Al site 2b": {"place in the crystal, Å": [-1.918, -1.918, 0.0], "nearest atoms, from there": ["Ta 0 0 0", "Ta -1.97 1.97 0", "Ta 1.97 -1.97 0", "Ta -1.97 -1.97 0", "Ta 1.97 1.97 0", "Al 0 -1.948 2.101", "Al -1.948 0 -2.101", "Al 1.948 0 -2.101", "Al 0 -1.948 -2.101", "Al 0 1.948 2.101", "Al -1.948 0 2.101", "Al 1.948 0 2.101", "Al 0 1.948 -2.101", "Al 3.842 0 0", "Al -3.842 0 0", "Al 0 -3.842 0", "Al 0 3.842 0", "Ta 0 0 4.216", "Ta 0 0 -4.216"]}, "Ta on the Al site 4d": {"place in the crystal, Å": [0.0, -1.918, -2.126], "nearest atoms, from there": ["Ta 0 0 0", "Al 1.956 -1.956 0", "Al -1.956 -1.956 0", "Al 1.956 1.956 0", "Al -1.956 1.956 0", "Ta -1.912 0 -2.097", "Ta 0 -1.912 2.097", "Ta 0 1.912 2.097", "Ta 1.912 0 -2.097", "Al 1.931 0 2.096", "Al -1.931 0 2.096", "Al 0 -1.931 -2.096", "Al 0 1.931 -2.096", "Al 3.851 0 0.029", "Al -3.851 0 0.029", "Al 0 -3.851 -0.029", "Al 0 3.851 -0.029", "Al 0 0 4.276", "Al 0 0 -4.276", "Al -3.842 -1.93 -2.118", "Al 1.93 -3.842 2.118", "Al -1.93 -3.842 2.118", "Al 3.842 -1.93 -2.118", "Al -3.842 1.93 -2.118", "Al 1.93 3.842 2.118", "Al 3.842 1.93 -2.118", "Al -1.93 3.842 2.118"]}, "Al on the Ta site": {"place in the crystal, Å": [0.0, 0.0, 0.0], "nearest atoms, from there": ["Al 0 0 0", "Al 1.935 -1.935 0", "Al -1.935 -1.935 0", "Al 1.935 1.935 0", "Al -1.935 1.935 0", "Al 0 -1.962 -2.119", "Al -1.962 0 2.119", "Al 0 1.962 2.119", "Al 1.962 0 2.119", "Al 0 -1.962 2.119", "Al 1.962 0 -2.119", "Al 0 1.962 -2.119", "Al -1.962 0 -2.119", "Ta 3.841 0 0", "Ta -3.841 0 0", "Ta 0 -3.841 0", "Ta 0 3.841 0", "Al 0 0 4.224", "Al 0 0 -4.224"]}}, "run_times": ["r²SCAN relaxation of the perfect crystal (4 atoms): 15 s on 8 vCPUs (AMD EPYC).", "r²SCAN relaxations from several starts, without symmetry, in the DFT code, 8 runs (63 to 65 atoms): 300 to 1,670 s each on 16 vCPUs (AMD EPYC).", "r²SCAN search for lower electronic states in the DFT code, 8 runs (63 to 65 atoms): 226 to 561 s each on 16 vCPUs (AMD EPYC).", "PBEsol stresses of the perfect crystal, for its volume, in the DFT code (4 atoms): 20 s on 8 vCPUs (AMD EPYC).", "PBEsol search for lower electronic states in the DFT code, 8 runs (63 to 65 atoms): 89 to 182 s each on 16 vCPUs (AMD EPYC).", "RPBE stresses of the perfect crystal, for its volume, in the DFT code (4 atoms): 20 s on 8 vCPUs (AMD EPYC).", "RPBE search for lower electronic states in the DFT code, 8 runs (63 to 65 atoms): 109 to 212 s each on 16 vCPUs (AMD EPYC).", "r²SCAN relaxation, 8 runs (255 to 257 atoms): 189 to 816 s each on 16 vCPUs (AMD EPYC, Intel Xeon).", "r²SCAN residual resistivity in the DFT code, in which at least one calculation stopped for want of memory, 4 runs: 143 to 856 s each on 16 vCPUs (AMD EPYC).", "r²SCAN residual resistivity in the DFT code, 4 runs (255 to 257 atoms): 33 to 67 s each on one H200.", "PBEsol residual resistivity in the DFT code, in which at least one calculation stopped for want of memory, 4 runs: 112 to 682 s each on 16 vCPUs (AMD EPYC).", "PBEsol residual resistivity in the DFT code, 4 runs (255 to 257 atoms): 33 to 47 s each on one H200.", "RPBE residual resistivity in the DFT code, in which at least one calculation stopped for want of memory, 4 runs: 134 to 615 s each on 16 vCPUs (AMD EPYC).", "RPBE residual resistivity in the DFT code, 4 runs (255 to 257 atoms): 30 to 49 s each on one H200.", "LAK stresses of the perfect crystal, for its volume, in the DFT code (4 atoms): 43 s on 8 vCPUs (AMD EPYC).", "LAK residual resistivity in the DFT code, in which at least one calculation stopped for want of memory, 4 runs: 154 to 375 s each on 16 vCPUs (AMD EPYC).", "LAK residual resistivity in the DFT code, 4 runs (255 to 257 atoms): 44 to 66 s each on one H200.", "r²SCAN residual resistivity in the DFT code, 18 runs (63 to 256 atoms): 75 to 809 s each on 16 vCPUs (AMD EPYC, Intel Xeon).", "r²SCAN+SOC residual resistivity in the DFT code, 8 runs (63 to 65 atoms): 1,901 to 2,691 s each on 16 vCPUs (AMD EPYC).", "r²SCAN single point on the perfect supercell in the DFT code, 2 runs (64 to 256 atoms): 18 to 114 s each on 16 vCPUs (AMD EPYC).", "PBEsol single point on the perfect supercell in the DFT code (256 atoms): 95 s on 16 vCPUs (AMD EPYC).", "RPBE single point on the perfect supercell in the DFT code (256 atoms): 82 s on 16 vCPUs (AMD EPYC).", "r²SCAN stresses of the perfect crystal, for its volume, in the DFT code (4 atoms): 24 s on 8 vCPUs (AMD EPYC).", "PBEsol residual resistivity in the DFT code, 4 runs (255 to 256 atoms): 382 to 552 s each on 16 vCPUs (AMD EPYC).", "RPBE residual resistivity in the DFT code, 4 runs (255 to 256 atoms): 343 to 650 s each on 16 vCPUs (AMD EPYC).", "LAK residual resistivity in the DFT code, 4 runs (255 to 256 atoms): 451 to 758 s each on 16 vCPUs (AMD EPYC)."]}